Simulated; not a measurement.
{"formula": "C4H4BrCsN2O3", "space_group": "P2_1/c", "property": "surface energy and band edges", "of": {"face": "(1 0 0)", "termination": "H, with H at 0.12 Å and O at 0.21 Å beneath it as cut"}, "method": {"name": "r²SCAN+rVV10 on a slab, with HSE06 for the band edges that are marked so", "program": "dft", "known_error": "In our tests on ten faces, ionisation energies were on average 0.4 eV off in HSE06 and 0.8 in r²SCAN, and up to 1.1 and 1.7 too low (MgO), and seven faces' affinities 0.3 and 0.4 eV off on average, and up to 0.9 and 1.2; the surface energy is untested."}, "notes": ["The cut parts a slightly buckled plane of atoms, and a face that ends in the whole plane can have very different values.", "The slab is bare and stoichiometric. A learned potential (PET-OMat) chose its cut and starting positions, from which r²SCAN+rVV10 relaxed it, with its middle held. A reconstruction may have been missed.", "The remaining notes are on the crystal's structure and ground state.", "The gap in r²SCAN+rVV10 is typically 20 to 30% too narrow, by our tests."], "caution": "Some of these results are doubtful; see the notes after them.", "structure": {"cell": {"a": 8.974, "b": 9.06, "c": 13.546, "beta": 131.85}, "sites": [["Cs", "4e", 0.1399, 0.1088, 0.3651], ["C", "4e", 0.233, 0.6356, 0.6608], ["C", "4e", 0.3432, 0.7296, 0.1762], ["C", "4e", 0.3399, 0.5116, 0.5573], ["C", "4e", 0.3995, 0.7234, 0.0943], ["O", "4e", 0.1416, 0.6288, 0.6981], ["O", "4e", 0.3641, 0.1045, 0.0226], ["O", "4e", 0.4548, 0.6109, 0.0779], ["N", "4e", 0.2517, 0.5135, 0.6095], ["N", "4e", 0.3962, 0.6444, 0.5429], ["H", "4e", 0.2002, 0.0871, 0.1128], ["H", "4e", 0.2641, 0.6289, 0.1621], ["H", "4e", 0.4861, 0.7313, 0.2799], ["H", "4e", 0.4683, 0.6382, 0.5079], ["Br", "4e", 0.126, 0.1801, 0.6315]], "relaxed_in": "r²SCAN+rVV10", "starting_structure": "a measured one from the Crystallography Open Database", "slab": {"atoms": 180, "thickness_A": 20.1, "surface_cell": {"a": 9.06, "b": 13.55, "gamma": 90.0}}}, "values": {"surface_energy_J_per_m2": 0.2, "ionisation_energy_eV": 5.86, "electron_affinity_eV": 2.33, "ionisation_energy_hse06_eV": 6.33, "electron_affinity_hse06_eV": 1.91, "gap_at_face_eV": 3.53, "tensile_surface_stress_averaged_over_directions_N_per_m": 0.3, "outer_atoms_move_out_from_slab_middle_A": {"H": 0.32}}, "ground_state": {"method": "r²SCAN+rVV10", "program": "dft", "energy_above_hull_meV_per_atom": 86, "magnetic_order": "none"}, "notes_on_the_results": {"notes": ["Relaxing moves O atoms by up to 1.1 Å, so the values are of a face that has rearranged, and may no longer end as it was cut.", "The cut breaks 3.3 Cs–O (3.17 Å) bonds per nm², besides 3.3 H···O (1.83 Å) hydrogen bonds, for the two new faces together.", "Another cut of this face gives 0.2 J/m²."]}, "run_times": {"this_property": ["The learned potential PET-OMat, first guess at the structure, which DFT may not use (60 atoms): 20 s on 4 vCPUs (Intel Xeon).", "The learned potential PET-OMat, screening and relaxations of candidate slabs, 5 runs: from 11 s (at most 128 atoms) to 23 min (at most 200 atoms, 6 faces) on 16 vCPUs (AMD EPYC), summing to 63 min.", "r²SCAN+rVV10 relaxation in a fixed cell, 10 runs (cell with vacuum): from 57 s (120 atoms, 4 k-points, 8 steps) to 4.3 min (180 atoms, 2 k-points, 18 steps) on 16 vCPUs, summing to 17 min.", "r²SCAN+rVV10 single point, 18 runs: from 9 s (60 atoms, 3×3×3 k-mesh) to 6.4 min (300 atoms, 4 k-points, cell with vacuum) on 16 vCPUs, summing to 20 min.", "r²SCAN+rVV10 single point with band energies, 6 runs: from 8 s (60 atoms, 8 k-points, bands at 1 k-point) to 9.5 min (300 atoms, 4 k-points, bands at 14 k-points, cell with vacuum) on 16 vCPUs, summing to 21 min.", "HSE06 single point with band energies (60 atoms, 8 k-points, bands at 1 k-point): 30 s on 32 vCPUs (Intel Xeon).", "HSE06 single point, 5 runs (cell with vacuum): from 69 s (120 atoms, 2 k-points) to 2.2 min (120 atoms, 4 k-points) on 16 vCPUs, summing to 8.3 min.", "Together these used 35 vCPU-hours.", "These runs were for 5 cuts of its faces together."]}}